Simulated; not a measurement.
{"material": "amorphous Al₆₁Mg₂₃Sr₁₆ oxynitride with 47% N", "nominal_atomic_percent": {"Al": 29.66, "Mg": 11.18, "N": 24.15, "O": 27.23, "Sr": 7.78}, "how_its_cells_were_made": "The learned potential PET-MAD-S 1.6 cooled 6 melts of about 101 atoms (starting temperature 3400 to 3700 K) at 75 to 81 K/ps, with its pressure corrected to DFT's, to 45% of their starting temperature, and then to 300 K in a few ps. VASP, in r²SCAN+rVV10 without spin, then relaxed each glass's atoms and volume at 0 K. Springs kept the hot anions from pairing. So fast a quench leaves more disorder than a real glass has, and the composition may really crystallise or unmix.", "cell": "Number 2 of 6. One cell's values scatter about the glass's.", "atoms_in_the_cell": {"Al": 30, "Mg": 11, "N": 24, "O": 27, "Sr": 7}, "structure": {"method": "A learned potential's quench, last relaxed in r²SCAN+rVV10 by our DFT code.", "cubic_cell_side_angstrom": 10.801, "positions_angstrom": {"Al": [[6.35, 1.49, 9.01], [0.42, 2.31, 10.71], [6.27, 6.94, 10.73], [9.69, 5.98, 7.06], [10.06, 3.42, 7.58], [8.31, 6.98, 4.01], [3.51, 0.33, 10.23], [3.5, 0.05, 2.35], [1.99, 7.09, 1.61], [4.88, 4.35, 9.18], [4.12, 6.01, 6.62], [2.21, 0.08, 5.37], [9.96, 0.82, 5.5], [7.0, 1.07, 5.76], [4.2, 0.53, 7.43], [3.04, 3.22, 6.49], [2.93, 5.22, 3.89], [7.5, 4.65, 2.09], [3.15, 8.74, 7.83], [1.09, 8.7, 6.4], [4.25, 8.59, 1.2], [7.61, 10.42, 7.84], [8.68, 8.12, 9.1], [9.12, 10.74, 10.72], [2.88, 2.81, 0.63], [0.62, 3.93, 5.54], [5.38, 2.39, 0.86], [4.53, 5.3, 1.31], [0.36, 7.95, 9.61], [2.64, 7.96, 4.51]], "Mg": [[5.64, 5.78, 4.29], [8.53, 4.03, 4.95], [0.05, 6.39, 4.08], [6.29, 7.0, 7.8], [8.54, 1.51, 2.08], [8.63, 8.88, 5.92], [6.48, 10.34, 0.02], [9.4, 7.09, 0.98], [0.2, 5.06, 1.52], [6.72, 4.02, 6.95], [6.8, 9.92, 3.01]], "N": [[6.96, 2.91, 1.7], [4.29, 3.9, 0.07], [9.9, 9.26, 9.93], [7.56, 8.56, 7.72], [1.27, 3.59, 0.87], [8.62, 4.52, 7.28], [3.19, 1.44, 6.27], [3.84, 1.8, 1.87], [3.79, 6.57, 4.85], [3.68, 4.47, 7.69], [7.84, 0.47, 9.46], [3.37, 10.33, 8.63], [7.51, 5.38, 3.77], [5.2, 1.07, 10.36], [2.96, 9.25, 5.89], [3.7, 6.88, 1.01], [1.43, 8.23, 8.15], [8.47, 0.12, 6.28], [0.44, 10.31, 5.82], [10.68, 2.38, 6.23], [10.22, 1.11, 0.8], [6.0, 0.61, 7.34], [2.35, 3.86, 4.95], [0.63, 6.89, 0.34]], "O": [[6.18, 0.36, 4.38], [9.06, 5.07, 1.26], [0.39, 4.92, 7.05], [5.69, 8.58, 0.16], [4.38, 4.71, 2.99], [6.24, 3.25, 8.72], [9.29, 6.97, 5.61], [5.88, 5.86, 9.35], [7.0, 2.8, 5.47], [2.24, 0.28, 3.59], [1.58, 5.79, 2.85], [2.13, 8.39, 2.85], [7.4, 8.46, 4.28], [10.38, 4.46, 4.24], [7.97, 7.18, 10.43], [2.16, 1.58, 10.2], [10.53, 3.07, 9.23], [9.64, 7.46, 2.91], [9.67, 1.08, 3.74], [4.39, 7.51, 7.58], [1.11, 7.42, 5.23], [7.9, 10.43, 1.42], [5.88, 5.69, 6.34], [3.15, 9.99, 0.77], [9.89, 6.87, 8.59], [4.81, 9.58, 2.63], [6.28, 5.74, 1.22]], "Sr": [[0.92, 2.33, 3.07], [5.42, 9.06, 5.52], [0.75, 0.27, 8.38], [0.03, 9.81, 2.72], [8.2, 4.43, 9.89], [4.98, 2.48, 3.94], [1.63, 5.16, 9.32]]}}, "density": {"method": "The volume that VASP's r²SCAN+rVV10 gave after the learned potential's quench.", "known_error": "It was 4% from the measured density (root mean square) in 45 oxide glasses and dense films.", "g_per_cm3": 3.24}, "thermal_conductivity": {"method": "Calculated by the harmonic theory of Allen and Feldman, in r²SCAN+rVV10 without spin, by our plane-wave PAW DFT code. That relaxed the cell's atoms again at its volume, to 0.003 eV/Å, and found its force constants by perturbation theory, at 500 eV and Γ. They were interpolated to 4×4×4 wavevectors, with the long-ranged forces of the Born charges. A mode's diffusivity sums its couplings to the others by the heat flux, and we gave that sum's delta function a Gaussian's standard deviation of 1.4 meV, which is four spacings of the lower half of the modes. The modes have Bose–Einstein statistics, and the structure is frozen at every temperature. Anharmonicity, the long free paths of sound waves, any electrons' heat and a film's interfaces are left out.", "known_error": "It usually reads low, and it failed its check on films. For about 55 bulk oxide glasses at room temperature, it gave a median 0.8 of the measured value, and 0.65 to 1.1 for eight in ten. About a quarter of those were measured as diffusivities, which we multiplied by our own heat capacities. For 19 oxide and nitride films the median was 0.8 too, but that range was 0.5 to 1.6, and it predicted the changes between one laboratory's films no better than assuming none. In–Zn and In–Ga–Zn oxides read 0.45 to 0.75, and no oxide of Hf or Zr could be checked. Other temperatures are nearly unchecked, and the cold values can be much lower still, as Si₃N₄'s was at 100 K.", "at_300_k_w_per_m_k": 1.15, "along_x_y_and_z_at_300_k_w_per_m_k": [1.16, 1.2, 1.1], "by_temperature_w_per_m_k": {"100 K": 0.475, "150 K": 0.736, "200 K": 0.926, "250 K": 1.06, "300 K": 1.15, "400 K": 1.27, "500 K": 1.34, "600 K": 1.38}}, "dielectric_response": {"method": "Perturbation theory in r²SCAN+rVV10 by our DFT code, on a shifted 2×2×2 mesh, with the ions' part from the harmonic modes at Γ. One soft mode can dominate that part in a cell.", "known_error": "These weren't themselves checked against measurements. In 356 oxide cells both constants were a median 2% above those of a method in VASP, whose static constant erred by about 25% against measured oxides. That one was 1.6 to 1.8 times too high for five of nine films with much La or Zr, and only 0.4 to 0.6 of the four highest measured constants, those of Nb₂O₅, SrTa₂O₆, LaLuO₃ and a bismuth borate.", "electronic_dielectric_constant": 3.57, "static_dielectric_constant": 11.9, "mean_born_charges_e": {"Al": 2.41, "Mg": 1.98, "N": -2.33, "O": -2.05, "Sr": 2.47}}, "run_times": ["r²SCAN+rVV10 relaxation, perturbation theory with a field and Allen–Feldman sums in our DFT code (99 atoms): 438 s on 16 vCPUs (AMD EPYC)."]}